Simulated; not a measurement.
{"formula": "K2ThMo3O12", "space_group": "C2/c", "property": "effective masses", "method": {"name": "r²SCAN without spin–orbit coupling or phonons, as the bare bands' conductivity masses, averaged over each edge's carriers at 300 K", "program": "The DFT code and BoltzTraP2 26.3.1"}, "notes": ["A carrier's mass is the harmonic mean over directions.", "The distance to the next band is the least at one k-point, among the states within 0.1 eV of the edge.", "Values are capped at 50 mₑ. A heavier mass is only rough, and the interpolation's noise can make it far too light.", "In reality an actinide's 5f bands are much changed by spin–orbit coupling and by correlation, which are left out, so the figures for any edge that is made of them are only a rough guide.", "Coordinates of k are in the reciprocal axes of the conventional cell.", "The remaining notes are on the crystal's structure and ground state.", "In a wide-gap oxide of Ti, V, Nb, Ta, Mo or W, the gap in r²SCAN is typically 0 to 15% below the measured edge of absorption, by our tests."], "caution": "Some of these results are doubtful; see the notes after them.", "values": {"electron_mass_mₑ": 6.5, "electron_masses_by_direction_mₑ": {"along c": 2.4, "normal to the bc plane": 38, "along b": "over 50"}, "electron_density_of_states_mass_mₑ": 6.2, "effective_density_of_conduction_states_at_300_K_per_cm3": 3.9e+20, "conduction_bottom_at": "Γ", "distance_to_the_next_conduction_band_eV": 0.01, "hole_mass_mₑ": 10, "hole_masses_by_direction_mₑ": {"along c": 5.1, "along b": 11, "normal to the bc plane": "over 50"}, "hole_density_of_states_mass_mₑ": 9.9, "effective_density_of_valence_states_at_300_K_per_cm3": 7.8e+20, "valence_top_at": "zone-boundary point k = (0.5, 0.5, 0)", "distance_to_the_next_valence_band_eV": 0.0}, "structure": {"cell": {"a": 17.741, "b": 12.122, "c": 5.371, "beta": 105.65}, "sites": [["K", "8f", 0.1676, 0.1221, 0.4225], ["Th", "4e", 0, 0.3714, 0.25], ["Mo", "4e", 0, 0.8571, 0.25], ["Mo", "8f", 0.1562, 0.3898, 0.8973], ["O", "8f", 0.0424, 0.2272, 0.5405], ["O", "8f", 0.0734, 0.0606, 0.9346], ["O", "8f", 0.074, 0.4604, 0.6516], ["O", "8f", 0.1084, 0.3121, 0.0971], ["O", "8f", 0.2062, 0.3009, 0.7509], ["O", "8f", 0.2229, 0.4729, 0.1115]], "relaxed_in": "r²SCAN", "starting_structure": "a measured one from the Crystallography Open Database"}, "ground_state": {"method": "r²SCAN", "program": "dft", "energy_above_hull_meV_per_atom": 0, "magnetic_order": "none"}, "notes_on_the_results": {"notes": ["Electrons, whose edge lies at Γ: 2.38 mₑ along c, 38.3 normal to the bc plane and 71 along b, with a harmonic mean of 6.52. Their density-of-states mass, with all bands and valleys, is 6.20 mₑ. At the edge's own wavevector, the next band lies 0.15 eV higher. Among the states within 0.1 eV of the edge, that vertical distance falls to about 0.01 eV.", "Holes, whose edge lies at the zone-boundary point k = (0.5, 0.5, 0): 5.14 mₑ along c, 11.4 along b and 67 normal to the bc plane, with a harmonic mean of 10.1. Their density-of-states mass, with all bands and valleys, is 9.87 mₑ. At the edge's own wavevector, the next band lies 0.05 eV lower. Among the states within 0.1 eV of the edge, that vertical distance falls to zero.", "The remaining notes are on the crystal's structure and ground state.", "Learned potentials relaxed some other structures of this formula and put them higher, and DFT didn't calculate them, so one may still be lower."], "on_the_method": {"known_error": "We have no test on bands as narrow as its electrons' and holes', whose masses depend strongly on the functional, and whose real carriers often hop as small polarons."}}, "run_times": {"this_property": ["r²SCAN single point with band energies, 5 runs (36 atoms, 24 k-points): from 14 s (bands at 14 k-points) to 94 s (bands at 320 k-points) on 16 vCPUs (AMD EPYC), summing to 3.8 min.", "BoltzTraP2, band interpolation and Boltzmann transport (36 atoms, 19 bands, 225 irreducible k-points): 8 s on 4 vCPUs (AMD EPYC).", "Together these used 62 vCPU-minutes."]}}